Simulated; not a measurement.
{"formula": "BaBiO2(NO3)", "space_group": "Cm", "property": "phonon spectrum", "method": {"name": "harmonic phonons by finite displacements in r²SCAN", "program": "Our DFT code for the forces and phonopy 4.13 for the interpolation, with our own scripts for the force constants and sums", "known_error": "In our tests of r²SCAN, 11 of 136 crystals with a measured structure had an imaginary mode, and in 7 crystals whose lowest mode was at 20i to 73i cm⁻¹, VASP's lay within 9 cm⁻¹ of it."}, "notes": ["The force constants are from frozen waves at 6 distinct wavevectors, on a superlattice that is at least 11 Å across.", "The LO–TO splitting is from Born charges and ε∞ found by perturbation theory in our DFT code with r²SCAN.", "The optical frequencies at Γ are without the shift of the longitudinal modes.", "The zone's boundary is listed only where a wave doubles the cell.", "The dispersion's lines are in the reciprocal axes of the conventional cell, and run from Γ up to the wave that doubles the primitive cell. A point with * is interpolated, which is least sure for the lowest branches, and can make a real mode imaginary. At ζ = 0 the longitudinal modes have their shift for that direction. A mode with * that lies below the lowest calculated one may be the interpolation's own error.", "A negative frequency is an imaginary one.", "Wavevectors q are in the reciprocal axes of the conventional cell. After ≡ comes the shortest equivalent one.", "The vibrations are calculated without spin–orbit coupling, which can shift them with such heavy atoms."], "caution": "Some of these results are doubtful; see the notes after them.", "structure": {"cell": {"a": 5.741, "b": 15.434, "c": 6.007, "beta": 90.62}, "sites": [["Ba", "4b", 0, 0.1521, 0], ["Bi", "4b", -0.0065, 0.3138, 0.4985], ["N", "2a", 0.4594, 0, 0.0297], ["N", "2a", 0.9763, 0, 0.5332], ["O", "2a", 0.0717, 0, 0.7238], ["O", "2a", 0.2788, 0, 0.1454], ["O", "4b", 0.0472, 0.4293, 0.972], ["O", "4b", 0.2421, 0.2496, 0.7216], ["O", "4b", 0.2443, 0.2515, 0.2758], ["O", "4b", 0.4291, 0.4295, 0.4418]], "relaxed_in": "r²SCAN", "starting_structure": "a calculated one from the Alexandria database"}, "values": {"has_imaginary_modes": true, "most_imaginary_frequency_cm-1": -27, "most_imaginary_at": "q = (1/2, 1/2, 0)", "highest_frequency_cm-1": 1478, "optical_frequencies_at_gamma_cm-1": [15, 33, 68, 70, 76, 91, 91, 96, 97, 106, 114, 122, 128, 134, 138, 140, 148, 153, 158, 169, 173, 185, 228, 248, 290, 325, 370, 390, 400, 425, 471, 536, 559, 707, 715, 732, 733, 822, 825, 1081, 1083, 1363, 1385, 1386, 1419], "highest_longitudinal_frequency_at_gamma_cm-1": 1478, "frequencies_at_zone_boundary_cm-1": {"q = (1/2, 1/2, 0)": [-27, 33, 46, 47, 52, 55, 64, 77, 81, 91, 99, 103, 107, 111, 115, 122, 127, 141, 146, 148, 152, 162, 163, 171, 267, 267, 321, 325, 339, 339, 411, 411, 500, 502, 523, 533, 707, 714, 732, 734, 823, 826, 1081, 1083, 1366, 1384, 1400, 1418], "q = (0, 0, 1/2)": [-25, 15, 39, 44, 48, 55, 64, 74, 79, 95, 98, 104, 107, 114, 114, 128, 137, 139, 148, 152, 154, 165, 166, 170, 191, 232, 285, 293, 351, 357, 402, 440, 458, 477, 530, 554, 707, 714, 733, 733, 822, 826, 1081, 1083, 1380, 1391, 1394, 1410], "q = (1/2, 1/2, 1/2)": [-12, 21, 49, 58, 60, 63, 65, 70, 76, 80, 87, 92, 107, 111, 121, 125, 132, 142, 146, 150, 154, 162, 164, 169, 291, 292, 305, 306, 380, 380, 440, 440, 461, 462, 520, 522, 707, 714, 733, 734, 822, 825, 1081, 1083, 1360, 1386, 1408, 1409], "q = (1, 0, 0) ≡ (0, 1, 0)": [6, 26, 29, 45, 46, 61, 69, 80, 84, 91, 92, 97, 110, 112, 119, 131, 132, 139, 140, 145, 152, 167, 173, 181, 186, 229, 248, 290, 325, 370, 400, 417, 425, 471, 534, 577, 707, 715, 732, 733, 822, 825, 1081, 1083, 1363, 1385, 1388, 1478], "q = (1, 0, 1/2) ≡ (0, 1, 1/2)": [20, 29, 33, 48, 56, 62, 62, 67, 73, 92, 94, 104, 110, 112, 120, 124, 126, 143, 148, 151, 152, 163, 166, 169, 191, 232, 285, 299, 353, 359, 402, 441, 458, 463, 520, 561, 707, 714, 733, 733, 822, 826, 1081, 1083, 1378, 1390, 1393, 1420]}, "dispersion_cm-1": {"(ζ, 0, 0)": {"ζ = 0": [0, 0, 0, 15, 33, 68, 72, 76, 91, 96, 96, 97, 107, 114, 122, 131, 135, 138, 140, 148, 153, 158, 170, 173, 185, 229, 248, 325, 369, 390, 401, 425, 471, 473, 536, 559, 707, 715, 732, 733, 822, 826, 1081, 1083, 1363, 1386, 1401, 1419], "ζ = 1/2*": [-29, 34, 47, 48, 51, 53, 65, 77, 80, 96, 98, 100, 107, 110, 115, 122, 128, 141, 147, 148, 152, 160, 164, 171, 267, 267, 320, 325, 339, 339, 411, 411, 497, 504, 523, 534, 707, 714, 732, 734, 823, 826, 1081, 1083, 1366, 1384, 1400, 1418], "ζ = 7/12*": [-30, 33, 45, 48, 53, 55, 65, 75, 77, 95, 100, 101, 108, 110, 119, 120, 129, 140, 147, 147, 151, 162, 163, 171, 258, 268, 302, 334, 343, 347, 408, 414, 483, 499, 522, 542, 707, 714, 733, 734, 823, 826, 1081, 1083, 1366, 1385, 1398, 1423], "ζ = 1": [6, 26, 29, 45, 46, 61, 69, 80, 84, 91, 92, 97, 110, 112, 119, 131, 132, 139, 140, 145, 152, 167, 173, 181, 186, 229, 248, 290, 325, 370, 400, 417, 425, 471, 534, 577, 707, 715, 732, 733, 822, 825, 1081, 1083, 1363, 1385, 1388, 1478]}, "(0, ζ, 0)": {"ζ = 0": [0, 0, 0, 19, 43, 68, 70, 76, 91, 91, 96, 97, 106, 118, 122, 128, 134, 138, 140, 152, 158, 169, 171, 173, 185, 228, 248, 290, 325, 370, 401, 416, 425, 471, 536, 576, 707, 715, 732, 733, 822, 825, 1081, 1083, 1363, 1385, 1388, 1478], "ζ = 1/2*": [5, 18, 24, 31, 43, 65, 69, 79, 88, 91, 94, 97, 109, 114, 121, 129, 134, 138, 140, 150, 153, 167, 173, 178, 185, 229, 248, 290, 325, 370, 400, 417, 425, 471, 535, 577, 707, 715, 732, 733, 822, 825, 1081, 1083, 1363, 1385, 1388, 1478], "ζ = 1": [6, 26, 29, 45, 46, 61, 69, 80, 84, 91, 92, 97, 110, 112, 119, 131, 132, 139, 140, 145, 152, 167, 173, 181, 186, 229, 248, 290, 325, 370, 400, 417, 425, 471, 534, 577, 707, 715, 732, 733, 822, 825, 1081, 1083, 1363, 1385, 1388, 1478]}, "(0, 0, ζ)": {"ζ = 0": [0, 0, 0, 15, 33, 69, 76, 76, 91, 91, 96, 97, 107, 114, 122, 129, 138, 139, 148, 153, 158, 160, 170, 173, 185, 228, 248, 290, 325, 390, 400, 425, 466, 471, 536, 559, 707, 715, 732, 733, 822, 826, 1081, 1083, 1380, 1386, 1392, 1419], "ζ = 1/4*": [-16, 16, 20, 38, 45, 63, 64, 75, 85, 92, 97, 103, 104, 115, 118, 125, 138, 145, 147, 153, 154, 161, 170, 171, 188, 230, 267, 288, 339, 373, 401, 433, 465, 472, 533, 556, 707, 714, 733, 733, 822, 826, 1081, 1083, 1380, 1388, 1393, 1415], "ζ = 1/2": [-25, 15, 39, 44, 48, 55, 64, 74, 79, 95, 98, 104, 107, 114, 114, 128, 137, 139, 148, 152, 154, 165, 166, 170, 191, 232, 285, 293, 351, 357, 402, 440, 458, 477, 530, 554, 707, 714, 733, 733, 822, 826, 1081, 1083, 1380, 1391, 1394, 1410]}}, "density_of_states": {"bin_width_cm-1": 100, "percent_of_modes": [22, 26, 6, 7, 8, 4, 0, 8, 4, 0, 4, 0, 0, 5, 3], "percent_imaginary": 1.9}, "mean_frequency_cm-1": null, "zero_point_energy_meV_per_atom": null, "vibrational_entropy_J_per_K_mol_atoms": null, "isochoric_heat_capacity_J_per_K_mol_atoms": null}, "ground_state": {"method": "r²SCAN", "program": "our DFT code", "energy_above_hull_meV_per_atom": 0, "magnetic_order": "none"}, "notes_on_the_results": {"notes": ["There are imaginary modes at 3 of the 6 wavevectors that were calculated. The lowest calculated mode is 27i cm⁻¹ at q = (1/2, 1/2, 0). It has 87% of its kinetic energy on O. O moves furthest. So the crystal would distort at 0 K, unless zero-point motion prevents it. Heat can make such a structure stable, which harmonic phonons can't show.", "The sums over the modes don't count as values, since they need every mode to be real. With every imaginary mode, which is 1.9% of all, taken as a real one of the same size, the sums over the zone give a mean frequency of 403 cm⁻¹, a zero-point energy of 75.0 meV per atom, and at 298 K an entropy of 27.4 and a heat capacity of 18.3 J/(K·mol of atoms). The lowest gap in the spectrum runs from 505 to 512 cm⁻¹.", "The remaining notes are on the crystal's structure and ground state.", "Without spin–orbit coupling, a wide gap in r²SCAN of an oxide of Bi is typically within about 10% of the measured edge of absorption."]}, "run_times": {"this_property": ["Our DFT code, r²SCAN single point (16 atoms, 96 k-points): 48 s on 4 vCPUs (AMD EPYC).", "Our DFT code, r²SCAN single point, 226 runs: from 6 s (16 atoms, 96 k-points) to 30 s (32 atoms, 48 k-points) on 16 vCPUs (AMD EPYC), summing to 74 min.", "Our DFT code, r²SCAN DFPT permittivity and Born charges with their ground state (16 atoms, 60 k-points, further k-points of its own for the field's response): 23 s on 16 vCPUs (AMD EPYC).", "phonopy, phonon spectrum and thermal properties from given force constants (16 atoms): 15 s on 4 vCPUs (Intel Xeon).", "phonopy, phonon density of states from given force constants (16 atoms): 6 s on 4 vCPUs (Intel Xeon).", "phonopy, phonon dispersion from given force constants (16 atoms): 2 s on 4 vCPUs (Intel Xeon).", "Together these used 20 vCPU-hours."]}}